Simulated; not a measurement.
{"material": "P2₁/c ZrO₂(11-1) on Fm-3m ZrN(100)", "what": "A dielectric film's permittivity, and the inverse capacitance of its ideal interface, calculated in r²SCAN+rVV10", "check_against_measurements": "The interface capacitance from this method failed its check against measurements, so it is only an ideal, abrupt interface's and shouldn't be taken for a real device's. On six measured capacitors it did worse than guessing, being about 60 m²/F too low for two of amorphous Al₂O₃, for which sapphire stood in, and from 7 too low to 9 too high for the others. The permittivities were far better than guessing, but also missed the bars that were set beforehand: the static one through a few crystals with soft modes, and the electronic one narrowly.", "cell": {"method": "Both lattices are from r²SCAN+rVV10 in VASP, and the electrode is strained to fit the film. This is the pair's smallest fit, whose faces needn't be those that would grow. The learned potential PET-MAD, with D3's dispersion, relaxed 32 placings and chose the endings and how the two lie. r²SCAN+rVV10 in our DFT code then relaxed the stack to 0.01 eV/Å, within any symmetry that it nearly had, and with the electrode's last 3 Å held where that potential left it. The DFT runs have no spin. It wasn't searched for unstable modes, and nothing tests whether the two would react.", "film": {"bulk_lattice_lengths_A": [5.141, 5.22, 5.318], "atoms": 84, "thickness_between_outer_atoms_A": 21.3, "plane_at_the_interface_before_relaxing": "2 O"}, "electrode": {"bulk_lattice_lengths_A": [4.58, 4.58, 4.58], "atoms": 40, "thickness_between_outer_atoms_A": 9.2, "plane_at_the_interface_before_relaxing": "4 Zr and 4 N", "strain_in_the_plane": "+4.9% and +1.1%"}, "shortest_distance_across": "2.08 Å, from the electrode's Zr to the film's O"}, "with_frozen_ions": {"method": "r²SCAN+rVV10, with electrons and then holes drawn in by a charged sheet over the film. The ions are frozen.", "program": "our DFT code", "no_value": "The gate changed the filling of the film's own levels by more than our limit, which is 2% of the added carriers, with both electrons and holes. That says nothing of a real stack's leakage, since this functional's gaps are too narrow and the levels may belong to the film's cut faces."}, "bulk_crystal": {"method": "The dielectric response of the film's bulk crystal in r²SCAN+rVV10, along the film's normal, at 0 K and in a fixed cell", "program": "our DFT code", "known_error": "Against measurements, the electronic value was 5% too high on average (41 crystals). The static one was a median of 5% off (43), but up to 60% too high where a mode is soft, and over three times too high in rutile.", "pressure_at_this_lattice_GPa": -0.6, "static_permittivity": 19.4, "electronic_permittivity": 4.82}, "structure": {"about": "As relaxed above. The first 84 atoms are the film's.", "cell_in_the_plane_A": [[6.774, 0.0], [3.25, 6.566]], "symbols": "O O O Zr O Zr Zr O Zr O O O O O O Zr O Zr Zr O Zr O O O O O O Zr O Zr Zr O Zr O O O O O O Zr O Zr Zr O Zr O O O O O O Zr O Zr Zr O Zr O O O O O O Zr O Zr Zr O Zr O O O O O O Zr O Zr Zr O Zr O O O Zr N Zr N Zr N Zr N Zr N Zr N Zr N Zr N Zr N Zr N Zr N Zr N Zr N Zr N Zr N Zr N Zr N Zr N Zr N Zr N", "positions_A": "7.66 4.59 38.28; 4.66 3.72 37.84; 6.16 0.37 37.75; 2.65 4.68 37.40; 2.49 2.55 37.38; 4.51 1.77 37.13; 1.17 1.06 36.85; 3.13 0.17 37.12; 6.28 4.67 36.86; 6.48 2.51 36.34; 4.27 5.64 36.14; 8.24 4.78 35.79; 4.25 2.07 35.16; 1.46 1.34 34.77; 6.02 4.47 34.56; 6.24 2.27 34.22; 6.04 0.22 34.09; 4.50 5.84 34.00; 7.98 5.22 33.80; 3.18 4.30 33.66; 2.96 2.27 33.53; 3.22 0.07 33.22; 7.76 3.18 33.02; 4.92 2.40 32.66; 4.28 6.29 31.97; 8.22 5.47 31.59; 2.73 2.05 31.39; 6.23 6.40 31.07; 6.03 4.36 30.94; 8.00 3.46 30.80; 4.72 2.80 30.64; 6.68 1.90 30.52; 9.74 6.43 30.40; 3.21 4.21 30.05; 4.49 0.78 29.87; 4.92 6.54 29.49; 7.79 3.87 28.81; 4.97 3.06 28.43; 9.51 6.21 28.24; 2.98 3.99 27.90; 2.78 1.96 27.76; 4.75 1.05 27.65; 1.47 0.38 27.49; 6.68 6.05 27.38; 6.48 4.02 27.22; 6.74 1.80 26.89; 4.49 4.93 26.70; 8.44 4.16 26.33; 4.55 1.41 25.64; 1.72 0.63 25.26; 6.26 3.79 25.08; 6.50 1.57 24.74; 9.56 6.11 24.52; 4.75 5.19 24.48; 8.24 4.52 24.31; 3.42 3.62 24.26; 3.23 1.60 24.06; 6.74 5.94 23.70; 1.24 2.51 23.53; 5.17 1.80 23.19; 4.58 5.44 22.45; 8.48 4.75 22.08; 3.01 1.34 21.91; 6.50 5.68 21.56; 6.33 3.67 21.23; 1.49 2.73 21.28; 4.99 2.09 21.16; 6.91 1.16 21.21; 3.25 5.71 20.91; 3.47 3.50 20.56; 4.77 0.05 20.37; 5.18 6.06 19.99; 1.38 2.72 19.22; 5.11 2.20 18.98; 3.05 5.43 18.81; 3.31 3.19 18.42; 3.04 1.17 17.57; 4.95 0.21 18.25; 4.94 6.10 17.94; 6.90 5.24 18.14; 6.92 3.16 17.54; 6.63 1.00 17.29; 4.93 4.13 17.25; 2.06 3.82 17.02; 2.31 4.41 6.17; 3.97 6.05 6.00; 3.97 6.05 8.34; 5.77 1.13 8.30; 2.29 4.41 10.57; 3.96 6.05 10.59; 3.99 6.06 12.85; 2.31 4.41 12.83; 2.22 4.48 15.05; 3.97 6.05 15.14; 5.70 4.41 6.17; 7.36 6.05 6.00; 7.35 6.05 8.34; 2.38 1.13 8.30; 5.69 4.41 10.56; 7.36 6.05 10.59; 7.34 6.06 12.85; 5.68 4.40 12.81; 5.53 4.44 15.02; 7.40 6.10 15.16; 2.38 1.13 6.17; 4.04 2.77 6.00; 4.04 2.77 8.34; 2.31 4.41 8.30; 2.38 1.13 10.58; 4.03 2.77 10.58; 4.04 2.76 12.81; 2.38 1.15 12.87; 2.56 1.09 15.09; 4.03 2.74 14.98; 5.76 1.13 6.17; 7.43 2.77 6.00; 7.42 2.77 8.34; 5.70 4.41 8.30; 5.78 1.13 10.56; 7.43 2.77 10.61; 7.41 2.80 12.87; 5.77 1.14 12.84; 5.88 1.07 15.06; 7.23 2.84 15.21"}, "run_times": ["structure search with the learned potential PET-MAD and D3 (124 atoms): 292 s on 16 vCPUs (AMD EPYC).", "r²SCAN+rVV10 relaxation of the stack in our DFT code (124 atoms): 707 s on 16 vCPUs (AMD EPYC).", "r²SCAN+rVV10 gating of the stack with frozen ions in our DFT code, 2 runs (124 atoms): 551 to 570 s each on 16 vCPUs (AMD EPYC).", "r²SCAN+rVV10 dielectric response of the bulk crystal in our DFT code (12 atoms): 55 s on 16 vCPUs (AMD EPYC)."]}